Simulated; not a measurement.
{"formula": "Cs2ReI2Br4", "space_group": "I4/mmm", "property": "relaxed structure and formation energy", "method": {"name": "r²SCAN+rVV10", "program": "our DFT code"}, "notes": ["A learned potential took the relaxation's first steps, and DFT finished it. No distortion of lower symmetry was looked for, except any that an order of spins or orbitals brings, so the crystal may be unstable against one.", "The values with spin–orbit coupling rest on a further run, with no atom moved and the spins started along c. All the others leave it out. In our tests on six compounds, our DFT code and VASP differed by 0.01 eV per atom on average in the coupling's effect on the formation energy.", "The hull is built from a list of measured and predicted phases of these elements, in the same method. Most of those were relaxed by a learned potential and then loosely by DFT, which in a few left the potential's cell as it was.", "In our tests the cohesive energies of 22 transition metals missed by 0.4 eV per atom on average, and a compound carries its elements' errors in proportion.", "The formation energy is relative to bcc Cs, hcp Re, solid I₂ and solid Br₂.", "Our list of phases has no other structure of this formula, so none was compared.", "Its gap is called direct or indirect in the zone of the magnetic cell, which is twice as large as the crystal's primitive cell and folds its bands.", "Without a U, the gap in r²SCAN+rVV10 of a compound with moments on an open d shell can be several times too narrow.", "With spin–orbit coupling a gap in r²SCAN+rVV10 is usually too narrow, so it needn't be nearer the real one than the gap without.", "The magnetic orders were compared without spin–orbit coupling, which is strong on Re, and can change which is lowest.", "r²SCAN+rVV10 can choose the wrong magnetic order, or give one to a crystal that really has none."], "structure": {"cell": {"a": 7.832, "c": 10.594}, "sites": [["Cs", "4d", 0, 0.5, 0.25], ["Re", "2a", 0, 0, 0], ["I", "4e", 0, 0, 0.2579], ["Br", "8h", 0.228, 0.228, 0]], "relaxed_in": "r²SCAN+rVV10", "before_relaxation": {"source": "a calculated one, made by putting other elements into a structure from the Materials Project or the Crystallography Open Database and relaxing it with the learned potential PET-OMat", "space_group": "I4/mmm", "cell": {"a": 8.148, "c": 11.131}, "sites": [["Cs", "4d", 0, 0.5, 0.25], ["Re", "2a", 0, 0, 0], ["I", "4e", 0, 0, 0.2474], ["Br", "8h", 0.2204, 0.2204, 0]]}}, "values": {"formation_energy_eV_per_atom": -1.143, "energy_above_hull_meV_per_atom": 8, "cohesive_energy_eV_per_atom": 3.19, "band_gap_eV": 1.83, "gap_is_direct": true, "least_direct_gap_eV": 1.83, "density_g_per_cm3": 5.24, "volume_Å3_per_atom": 36.1, "magnetic_order": "antiferromagnetic", "kind_of_order_is_decided_in_this_method": true, "net_moment_μB_per_formula_unit": 0.0, "formation_energy_with_spin_orbit_eV_per_atom": -1.13, "band_gap_with_spin_orbit_eV": 1.45, "dimensions_of_bonding": 3, "is_polar": false, "nearest_neighbours_Å": {"Re–Br": 2.52, "Re–I": 2.73, "Cs–Br": 3.84}, "neighbours": {"Cs": "8 Br at 3.84 Å and 4 I at 3.92 Å [CsBr₈I₄ cuboctahedron]", "Re": "4 Br at 2.52 Å and 2 I at 2.73 Å [ReBr₄I₂ octahedron]", "I": "1 Re at 2.73 Å and 4 Cs at 3.92 Å", "Br": "1 Re at 2.52 Å and 4 Cs at 3.84 Å"}, "lowest_mixture_of_other_formulas": [{"formula": "Cs2ReBr6", "space_group": "Fm-3m", "share_of_atoms": 0.667, "formation_energy_eV_per_atom": -1.277, "structure_is_by_analogy": true}, {"formula": "Cs2ReI6", "space_group": "Fm-3m", "share_of_atoms": 0.333, "formation_energy_eV_per_atom": -0.898, "structure_is_by_analogy": true}], "energy_above_that_mixture_meV_per_atom": 8}, "notes_on_the_results": {"on_the_method": {"known_error": "On compounds with a large volume per atom in our tests, it missed measured formation enthalpies by 0.06 eV per atom and volumes by 1.7% on average. Its competing phases and elements may have used any of our builds. Put on one zero, their energies agreed within 0.13 meV per atom in nine of ten, but about one magnetic run in fifty ended in another state."}}, "run_times": {"relaxation_and_ground_state": ["The learned potential PET-MAD, first guess at the structure, which DFT may not use (9 atoms): 13 s on 4 vCPUs (Intel Xeon).", "Our DFT code, r²SCAN+rVV10 single point, 7 runs: from 5 s (9 atoms, 3×3×3 k-mesh, spin-polarised) to 15 s (18 atoms, 16 k-points, spin-polarised, light settings) on 4 vCPUs, summing to 52 s.", "Our DFT code, r²SCAN+rVV10 relaxation (9 atoms, 3×3×3 k-mesh, spin-polarised, 6 steps): 12 s on 4 vCPUs (AMD EPYC).", "Our DFT code, r²SCAN+rVV10 relaxation, 3 runs (spin-polarised): from 10 s (9 atoms, 128 k-points, 2 steps) to 23 s (18 atoms, 64 k-points, 4 steps) on 16 vCPUs (Intel Xeon), summing to 46 s.", "Our DFT code, r²SCAN+rVV10 single point with band energies, 3 runs (18 atoms, spin-polarised): from 8 s (18 k-points, bands at 7 k-points) to 36 s (64 k-points, bands at 27 k-points) on 16 vCPUs, summing to 73 s.", "Our DFT code, r²SCAN+rVV10+SOC single point with band energies, 2 runs (18 atoms, 18 k-points): 20 s (bands at 7 k-points) and 35 s (with a search for the band edges over many further k-points) on 16 vCPUs (Intel Xeon).", "Together these used 52 vCPU-minutes."]}}